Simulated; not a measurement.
{"formula": "SbTeSe3", "space_group": "P2_1/m", "property": "Bader charges", "method": {"name": "r²SCAN+rVV10, with Bader's analysis of the density", "program": "our DFT code", "known_error": "In our tests on over 100 crystals, our DFT code's and VASP's mean charges of an element differed by 0.01 e in the median, and by about 0.3 e at most, in perchlorates, where our DFT code's match a calculation with all the electrons."}, "notes": ["Sites are numbered by element in the order of the structure's list, and are given only where an element's atoms differ by 0.05 e or more.", "A Bader charge is not an oxidation state: in a salt it's usually smaller, and in an alloy it also counts how the atoms share the space.", "Our own script averages the atoms' charges, and gives any maximum of the density on a bond between two like atoms of a non-metal or metalloid to those atoms.", "Electrons between the atoms, as in an electride, count as an atom's unless the density has a maximum there.", "The values leave out spin–orbit coupling."], "caution": "The crystal's structure or ground state is in some doubt; see the notes after the results.", "values": {"mean_charges_e": {"Sb": 0.96, "Te": 0.57, "Se": -0.51}, "charges_of_unlike_sites_e": {"Se1": -0.53, "Se2": -0.61, "Se3": -0.4}, "mean_basin_volumes_Å3": {"Sb": 27.2, "Te": 33.0, "Se": 32.5}}, "structure": {"cell": {"a": 5.43, "b": 4.465, "c": 13.124, "beta": 86.29}, "sites": [["Sb", "2e", -0.0084, 0.25, 0.1256], ["Te", "2e", 0.0737, 0.25, 0.6335], ["Se", "2e", 0.3298, 0.25, 0.7942], ["Se", "2e", 0.7371, 0.25, 0.9677], ["Se", "2e", 0.7355, 0.25, 0.4365]], "relaxed_in": "r²SCAN+rVV10", "starting_structure": "a calculated one from the Alexandria database"}, "ground_state": {"method": "r²SCAN+rVV10", "program": "our DFT code", "energy_above_hull_meV_per_atom": 116, "magnetic_order": "none"}, "notes_on_the_results": {"notes": ["The remaining notes are on the crystal's structure and ground state.", "The crystal's relaxation moved far from the starting structure."]}, "run_times": {"this_property": ["Our DFT code, r²SCAN+rVV10 single point with Bader charges (10 atoms, 288 k-points): 17 s on 16 vCPUs (AMD EPYC)."]}}